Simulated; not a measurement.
{"material": "ZrO2 with La on 6.25% of the cation sites and Nb on 6.25% of the cation sites, as a (001) film at 0% biaxial strain", "wanted": "its permittivity, stiffness and piezoelectric constants", "series": ["Fluorite oxides with 2 La on cation sites and 2 Nb on cation sites, in a cell of 32 formula units, as a (001) film at 0% strain: the host changes", "ZrO2 with 2 X on cation sites and 2 Nb on cation sites, in a cell of 32 formula units, as a (001) film at 0% strain: the element X changes", "ZrO2 with 2 La on cation sites and 2 Nb on cation sites, in a cell of 32 formula units, as a (001) film: the strain changes"], "method": "Plane-wave PAW DFT in our DFT code, at 0 K, in a neutral periodic cell of 32 formula units, Zr28La2Nb2O64, with a smooth cutoff centred at 570 eV (510 in HSE06). Structures were searched with the learned potential PET-MAD, and relaxed on the forces of r²SCAN+rVV10. The cations are in one fixed quasi-random arrangement. The search for the tetragonal phase leans against forms in which Hf and Zr lose their eighth bond, so such a form can lie lower. The film is a bulk cell with no surfaces, whose plane is held at this strain from the same composition's stress-free polar phase (positive is tensile). It can stretch and shear out of that plane. The other phases are clamped to that plane, each in the lowest of the orientations that fit it best. One that wasn't found may last in an orientation that fits less well. Values in r²SCAN, PBEsol and LDA are each relaxed again in that functional, on its own lattice. Gaps are between the last filled and the first empty level on four k-points that include Γ, after a search for lower electronic states, and HSE06's are on the r²SCAN+rVV10 structures. Optical permittivities and Born charges are by perturbation theory, on k-points that our DFT code refines. The ions' harmonic response, the stiffness and the Berry phases are by finite differences on the k-point (¼, ¼, ¼).", "definitions": "Permittivities are relative and at fixed strain, stiffnesses are at fixed field, and piezoelectric constants are the proper ones. All are those of one domain, with no part from moving walls, hopping defects or a change of phase. Axes 1, 2 and 3 are x, y and z, which lie along or near each cell's a, b and c. In the polar phase a is the long axis, and c points along the polarisation as counted from the fluorite structure. The tetragonal phase has a cell like the fluorite's, and its fourfold axis is that of its largest shift, which is usually a. d33f is along the normal of the film, with the plane across it clamped. A mean is a third of the trace. Stiffnesses are the slopes of the stress in the strained state, and C13 is that of σ3. The effective polar frequency is that at which one vibration with all the Born charges' strength would give the ions' part of the permittivity. The shifts are means along axis 3, for a field or a strain along it, and linearity is tested only there. Coordinations are Hoppe's effective ones.", "known_errors": ["Mean errors of r²SCAN+rVV10 against measurements at room temperature, with marks that were set beforehand: monoclinic and polar fluorites' static permittivity, 17% on 4 values (mark 25%); bulk yttria-stabilised zirconia's static permittivity, 21% on 4 values (mark 20%) and 44% on 1 change with doping, which misses; doped tetragonal and cubic films' static permittivity, 41% on 6 values (mark 25%), which misses; yttria-stabilised zirconia's optical permittivity, 9% on 1 value (mark 10%).", "For HfO2 and its alloys alone, the sizes were off by these amounts: static permittivity −31 to +145% (8 values).", "For ZrO2 and its alloys alone, the sizes were off by these amounts: static permittivity −11 to +27% (6 values); optical permittivity +9% (1 value).", "Laboratories differ by up to about half on these permittivities. Stiffnesses, piezoelectric constants, strained films and uncompensated vacancies weren't checked against measurements.", "Against denser k-meshes, in one or two doped cells, the semilocal permittivities, stiffnesses and e33 moved by 0.2% at most, and the shears' e by under 2%, but the one k-point splits tetragonal HfO2's two equal principal values by up to 6%.", "In 16 polar cells VASP, along our DFT code's patterns of shifts, differed on average by 2.9% in the ions' part of ε33, 3.7% in e33 and 0.6% in C33.", "In 3 doped hafnias, the standard deviation between two or three quasi-random arrangements was 0 to 2% in the monoclinic phase's mean static permittivity, 1 to 5% in the polar one's, 18 to 39% in the tetragonal one's and 7 to 43% in e33.", "In 5 doped zirconias, the standard deviation between two or three quasi-random arrangements was 0 to 1% in the monoclinic phase's mean static permittivity, 1 to 10% in the polar one's, 2 to 7% in the tetragonal one's and 3 to 32% in e33."], "phases": {"polar orthorhombic (Pca2₁)": {"mean_static_permittivity": {"r²SCAN+rVV10": 27.8, "r²SCAN": 29.0, "PBEsol": 29.3, "LDA": 27.2}, "static_permittivity_normal_to_the_film": {"r²SCAN+rVV10": 30.5, "r²SCAN": 31.9, "PBEsol": 31.2, "LDA": 29.0}, "static_permittivity_11_22_33": {"r²SCAN+rVV10": [23.1, 30.0, 30.5], "r²SCAN": [23.5, 31.5, 31.9], "PBEsol": [24.4, 32.2, 31.2], "LDA": [22.9, 29.6, 29.0]}, "mean_optical_permittivity": {"r²SCAN+rVV10": 5.12, "r²SCAN": 5.09, "PBEsol": 5.6, "LDA": 5.58}, "e33_C_per_m2": {"r²SCAN+rVV10": -1.98, "r²SCAN": -1.8, "PBEsol": -1.81, "LDA": -2.04}, "e31_C_per_m2": {"r²SCAN+rVV10": -2.13, "r²SCAN": -2.52, "PBEsol": -1.9, "LDA": -1.41}, "e32_C_per_m2": {"r²SCAN+rVV10": -1.97, "r²SCAN": -1.99, "PBEsol": -1.8, "LDA": -1.67}, "e15_C_per_m2": {"r²SCAN+rVV10": -0.3, "r²SCAN": -0.37, "PBEsol": -0.29, "LDA": -0.18}, "e24_C_per_m2": {"r²SCAN+rVV10": 0.81, "r²SCAN": 0.81, "PBEsol": 0.86, "LDA": 0.87}, "d33f_pm_per_V": {"r²SCAN+rVV10": -5.78, "r²SCAN": -5.12, "PBEsol": -5.37, "LDA": -5.93}, "C11_C22_C33_GPa": {"r²SCAN+rVV10": [333, 371, 352], "r²SCAN": [303, 367, 359], "PBEsol": [328, 362, 346], "LDA": [371, 383, 355]}, "C23_C13_C12_GPa": {"r²SCAN+rVV10": [125, 101, 133], "r²SCAN": [125, 91, 118], "PBEsol": [126, 105, 134], "LDA": [136, 124, 157]}, "C44_C55_C66_GPa": {"r²SCAN+rVV10": [81, 78, 114], "r²SCAN": [79, 71, 107], "PBEsol": [76, 74, 109], "LDA": [81, 83, 119]}, "gap_eV": {"r²SCAN+rVV10": 3.54, "r²SCAN": 3.56, "PBEsol": 3.12, "LDA": 3.12, "HSE06": 4.63}, "lattice_constants_A": {"r²SCAN+rVV10": [5.293, 5.097, 5.117], "r²SCAN": [5.312, 5.108, 5.132], "PBEsol": [5.278, 5.086, 5.105], "LDA": [5.231, 5.052, 5.065]}, "what_explains_them_in_r²SCAN+rVV10": {"angles_deg": [89.5, 89.7, 90.0], "volume_per_cation_site_A3": 34.52, "density_g_per_cm3": 6.077, "by_element": {"La": {"coordination": 6.9, "bond_A": 2.377, "bader_charge_e": 2.15, "mean_born_charge_e": 4.36, "shift_against_O_pm_per_MV_per_cm": 1.32, "shift_against_O_pm_per_percent_of_strain": -2.48}, "Zr": {"coordination": 6.7, "bond_A": 2.147, "bader_charge_e": 2.69, "mean_born_charge_e": 5.4, "shift_against_O_pm_per_MV_per_cm": 1.06, "shift_against_O_pm_per_percent_of_strain": -1.34}, "Nb": {"coordination": 6.3, "bond_A": 2.04, "bader_charge_e": 2.87, "mean_born_charge_e": 6.27, "shift_against_O_pm_per_MV_per_cm": 1.04, "shift_against_O_pm_per_percent_of_strain": -1.39}, "O": {"coordination": 3.3, "bond_A": 2.143, "bader_charge_e": -1.33, "mean_born_charge_e": -2.7}}, "mean_stress_in_the_plane_GPa": 0.0, "anions'_mean_polar_shift_A": 0.277, "effective_polar_frequency_per_cm": 287, "ions'_part_of_the_permittivity_33": {"linear": 25.4, "between fields of ±1 MV/cm": 25.5}, "with_the_ions_clamped": {"e33_C_per_m2": 0.66, "C33_GPa": 416}, "ions'_part_of_e33_C_per_m2": {"linear": -2.64, "between strains of ±0.5%": -2.64}}}, "tetragonal (P4₂/nmc)": {"orientation": "It has its fourfold axis in the film's plane.", "mean_static_permittivity": {"r²SCAN+rVV10": 48.0, "r²SCAN": 53.6, "PBEsol": 53.5, "LDA": 48.6}, "static_permittivity_normal_to_the_film": {"r²SCAN+rVV10": 59.8, "r²SCAN": 70.8, "PBEsol": 65.6, "LDA": 54.8}, "static_permittivity's_principal_values": {"r²SCAN+rVV10": [20.2, 59.3, 64.3], "r²SCAN": [20.0, 65.3, 75.4], "PBEsol": [21.7, 65.5, 73.3], "LDA": [22.3, 54.7, 68.7]}, "mean_optical_permittivity": {"r²SCAN+rVV10": 5.1, "r²SCAN": 5.07, "PBEsol": 5.58, "LDA": 5.59}, "gap_eV": {"r²SCAN+rVV10": 3.73, "r²SCAN": 3.76, "PBEsol": 3.3, "LDA": 3.26, "HSE06": 4.83}, "lattice_constants_A": {"r²SCAN+rVV10": [5.293, 5.097, 5.119], "r²SCAN": [5.312, 5.108, 5.131], "PBEsol": [5.278, 5.086, 5.103], "LDA": [5.231, 5.052, 5.06]}, "share_of_Hf_and_Zr_with_eight_bonds_of_those_that_vacancies_allow": {"r²SCAN+rVV10": 0.96, "r²SCAN": 0.96, "PBEsol": 0.96, "LDA": 1.0}, "what_explains_them_in_r²SCAN+rVV10": {"angles_deg": [89.9, 89.9, 90.0], "volume_per_cation_site_A3": 34.53, "density_g_per_cm3": 6.075, "by_element": {"La": {"coordination": 7.8, "bond_A": 2.416, "bader_charge_e": 2.16, "mean_born_charge_e": 4.29, "shift_against_O_pm_per_MV_per_cm": 1.78}, "Zr": {"coordination": 6.4, "bond_A": 2.147, "bader_charge_e": 2.69, "mean_born_charge_e": 5.45, "shift_against_O_pm_per_MV_per_cm": 2.34}, "Nb": {"coordination": 4.3, "bond_A": 1.92, "bader_charge_e": 2.83, "mean_born_charge_e": 6.06, "shift_against_O_pm_per_MV_per_cm": 2.62}, "O": {"coordination": 3.0, "bond_A": 2.137, "bader_charge_e": -1.33, "mean_born_charge_e": -2.71}}, "mean_stress_in_the_plane_GPa": 1.1, "anions'_mean_tetragonal_shift_along_a_b_c_A": [0.28, 0.04, 0.09], "effective_polar_frequency_per_cm": 208, "ions'_part_of_the_permittivity_33": {"linear": 54.5, "between fields of ±1 MV/cm": 54.8}}}, "monoclinic (P2₁/c)": {"orientation": "It has its long axis (when stress-free) along the film's normal and its twofold axis in the film's plane.", "mean_static_permittivity": {"r²SCAN+rVV10": 21.7, "r²SCAN": 22.4, "PBEsol": 22.6, "LDA": 21.0}, "static_permittivity_normal_to_the_film": {"r²SCAN+rVV10": 17.7, "r²SCAN": 18.1, "PBEsol": 18.2, "LDA": 17.1}, "static_permittivity's_principal_values": {"r²SCAN+rVV10": [17.3, 23.5, 24.3], "r²SCAN": [17.8, 24.3, 25.1], "PBEsol": [18.0, 24.3, 25.4], "LDA": [16.9, 22.4, 23.7]}, "mean_optical_permittivity": {"r²SCAN+rVV10": 5.0, "r²SCAN": 4.96, "PBEsol": 5.42, "LDA": 5.42}, "gap_eV": {"r²SCAN+rVV10": 3.54, "r²SCAN": 3.52, "PBEsol": 3.09, "LDA": 3.11, "HSE06": 4.62}, "lattice_constants_A": {"r²SCAN+rVV10": [5.293, 5.097, 5.287], "r²SCAN": [5.312, 5.108, 5.332], "PBEsol": [5.278, 5.086, 5.304], "LDA": [5.231, 5.052, 5.247]}, "what_explains_them_in_r²SCAN+rVV10": {"angles_deg": [98.2, 89.9, 90.0], "volume_per_cation_site_A3": 35.3, "density_g_per_cm3": 5.942, "by_element": {"La": {"coordination": 6.7, "bond_A": 2.355, "bader_charge_e": 2.14, "mean_born_charge_e": 4.36, "shift_against_O_pm_per_MV_per_cm": 0.58}, "Zr": {"coordination": 6.7, "bond_A": 2.143, "bader_charge_e": 2.68, "mean_born_charge_e": 5.33, "shift_against_O_pm_per_MV_per_cm": 0.51}, "Nb": {"coordination": 6.3, "bond_A": 2.043, "bader_charge_e": 2.87, "mean_born_charge_e": 6.31, "shift_against_O_pm_per_MV_per_cm": 0.52}, "O": {"coordination": 3.3, "bond_A": 2.141, "bader_charge_e": -1.33, "mean_born_charge_e": -2.67}}, "mean_stress_in_the_plane_GPa": -0.7, "effective_polar_frequency_per_cm": 331, "ions'_part_of_the_permittivity_33": {"linear": 12.9, "between fields of ±1 MV/cm": 13.0}}}}, "r²SCAN+rVV10_structure_of_the_polar_phase": {"cell_A": [[10.586, 0.0, 0.0], [0.0, 10.195, 0.0], [0.049, 0.092, 10.234]], "fractional_positions": {"La": "0.9937 0.9986 0.9959; 0.4934 0.5003 0.4983", "Zr": "0.9842 0.9918 0.4992; 0.0137 0.7536 0.7466; 0.0133 0.7567 0.2510; 0.9863 0.4915 0.9997; 0.9836 0.4918 0.5003; 0.0163 0.2596 0.7452; 0.0173 0.2612 0.2548; 0.7626 0.9906 0.7506; 0.7646 0.9898 0.2512; 0.7368 0.7591 0.0040; 0.7348 0.7631 0.5039; 0.7652 0.4911 0.2470; 0.7302 0.2586 0.0017; 0.7367 0.2524 0.4970; 0.4835 0.9917 0.9992; 0.4856 0.9926 0.5032; 0.5121 0.7609 0.7527; 0.5159 0.7621 0.2475; 0.4856 0.4925 0.0002; 0.5134 0.2566 0.7512; 0.2636 0.9887 0.7493; 0.2625 0.9908 0.2486; 0.2350 0.7517 0.9969; 0.2309 0.7598 0.4980; 0.2641 0.4879 0.7516; 0.2643 0.4922 0.2493; 0.2351 0.2600 0.0032; 0.2361 0.2576 0.5013", "Nb": "0.7658 0.4900 0.7526; 0.5138 0.2552 0.2502", "O": "0.8601 0.8455 0.8662; 0.8820 0.8563 0.6229; 0.8657 0.8575 0.3760; 0.8727 0.8447 0.1312; 0.9294 0.5807 0.8127; 0.8093 0.5868 0.5813; 0.9275 0.5914 0.3236; 0.8158 0.5870 0.0689; 0.8567 0.3594 0.8709; 0.8870 0.3571 0.6237; 0.8633 0.3587 0.3751; 0.8862 0.3576 0.1240; 0.9206 0.0982 0.7985; 0.8132 0.0873 0.5631; 0.9301 0.0935 0.3212; 0.8044 0.0981 0.0798; 0.6152 0.8846 0.8766; 0.6326 0.9076 0.6253; 0.6156 0.8916 0.3759; 0.6325 0.8963 0.1242; 0.6863 0.6413 0.8195; 0.5718 0.6844 0.5813; 0.6751 0.6484 0.3328; 0.5696 0.6591 0.0701; 0.6149 0.3948 0.8717; 0.6517 0.3840 0.6347; 0.6172 0.3750 0.3592; 0.6318 0.3920 0.1224; 0.6727 0.1507 0.8329; 0.5636 0.1640 0.5698; 0.6743 0.1534 0.3193; 0.5570 0.1633 0.0806; 0.3657 0.8567 0.8761; 0.3841 0.8591 0.6271; 0.3648 0.8625 0.3750; 0.3884 0.8565 0.1230; 0.4332 0.5914 0.8200; 0.3047 0.6002 0.5816; 0.4230 0.5989 0.2994; 0.3153 0.5841 0.0630; 0.3670 0.3568 0.8783; 0.3748 0.3454 0.6316; 0.3653 0.3466 0.3649; 0.3895 0.3520 0.1274; 0.4286 0.0903 0.8210; 0.3165 0.0878 0.5681; 0.4363 0.0991 0.3158; 0.3143 0.0872 0.0694; 0.1251 0.8772 0.8622; 0.1319 0.8928 0.6204; 0.1115 0.8936 0.3723; 0.1457 0.8783 0.1306; 0.1738 0.6452 0.8262; 0.0582 0.6615 0.5677; 0.1778 0.6556 0.3246; 0.0615 0.6591 0.0696; 0.1132 0.3857 0.8762; 0.1330 0.3950 0.6247; 0.1161 0.3933 0.3775; 0.1362 0.4036 0.1247; 0.1741 0.1483 0.8317; 0.0682 0.1594 0.5707; 0.1831 0.1549 0.3259; 0.0765 0.1765 0.0875"}}, "run_times": ["one phase's search with PET-MAD, and its r²SCAN+rVV10 relaxations in our DFT code, 6 runs (96 atoms): 194 to 355 s each on 8 vCPUs (AMD EPYC).", "one phase's r²SCAN+rVV10 relaxations in our DFT code as a clamped film, with starts and steps from PET-MAD, 3 runs (96 atoms): 192 to 379 s each on 8 vCPUs (AMD EPYC, Intel Xeon).", "r²SCAN+rVV10 relaxations and responses to fields and strains, for 3 phases, in our DFT code (96 atoms): 5,339 s on 16 vCPUs (Intel Xeon).", "the phases relaxed again in r²SCAN, in our DFT code, with steps from PET-MAD (96 atoms): 183 s on 8 vCPUs (AMD EPYC).", "r²SCAN relaxations and responses to fields and strains, for 3 phases, in our DFT code (96 atoms): 1,151 s on 16 vCPUs (AMD EPYC 9R45).", "the phases relaxed again in PBEsol, in our DFT code, with steps from PET-MAD (96 atoms): 394 s on 8 vCPUs (Intel Xeon).", "PBEsol relaxations and responses to fields and strains, for 3 phases, in our DFT code (96 atoms): 893 s on 16 vCPUs (AMD EPYC).", "the phases relaxed again in LDA, in our DFT code, with steps from PET-MAD (96 atoms): 179 s on 8 vCPUs (Intel Xeon).", "LDA relaxations and responses to fields and strains, for 3 phases, in our DFT code (96 atoms): 745 s on 16 vCPUs (AMD EPYC).", "HSE06 single points in our DFT code, with a search for lower electronic states (96 atoms): 1,306 s on 16 vCPUs (Intel Xeon)."]}